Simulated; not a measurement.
{"formula": "CrAu14Zn", "space_group": "Amm2", "property": "electric field gradients and quadrupole couplings", "method": {"name": "r²SCAN", "program": "dft", "known_error": "These runs use the DFT code's usual PAW data, as the ground state did."}, "notes": ["The gradients are for atoms at rest. Vzz is the tensor's principal value of largest size. A coupling is the size of eQVzz/h, for the isotope's tabulated quadrupole moment Q (Stone, IAEA, INDC(NDS)-0833, 2021). A site's number counts its element's sites in the structure's order.", "Spin–orbit coupling is left out, which can move the gradients at and beside Au. In our tests it moved some heavy elements' by next to nothing, and Bi's in Bi₂Se₃ by over half.", "The gradients are those of the magnetic state, whose order, uneven filling of the orbitals or slight distortion can give a site a gradient or an asymmetry that the structure's symmetry forbids. Where it makes a site's atoms differ, the largest is given. An NQR line leaves out the hyperfine field of that order, which would split it.", "The remaining notes are on the crystal's structure and ground state.", "r²SCAN puts the magnetic metals Cr, Fe and Co too low in energy beside many of their compounds, so one that has been made can seem unstable, most of all where that element is among its competing phases.", "A non-collinear magnetic order, of which none was calculated, may be lower.", "r²SCAN can give a metal moments that are too large, or that the real one lacks, and can choose the wrong order."], "caution": "Some of these results are doubtful; see the notes after them.", "values": {"sites": {"Cr": {"Vzz_1e21_V_per_m2": -1.72, "asymmetry": 0.81, "isotope": "53Cr", "quadrupole_coupling_size_MHz": 6.23, "highest_NQR_line_MHz": 3.44}, "Au1": {"Vzz_1e21_V_per_m2": 4.64, "asymmetry": 0.32, "Vzz_axis": "along a", "isotope": "197Au", "quadrupole_coupling_size_MHz": 61.3, "highest_NQR_line_MHz": 31.2}, "Au2": {"Vzz_1e21_V_per_m2": 4.7, "asymmetry": 0.16, "Vzz_axis": "along a", "isotope": "197Au", "quadrupole_coupling_size_MHz": 62.1, "highest_NQR_line_MHz": 31.2}, "Au3": {"Vzz_1e21_V_per_m2": 4.79, "asymmetry": 0.16, "Vzz_axis": "along its bonds to Au and Zn", "isotope": "197Au", "quadrupole_coupling_size_MHz": 63.3, "highest_NQR_line_MHz": 31.8}, "Au4": {"Vzz_1e21_V_per_m2": 2.72, "asymmetry": 0.29, "Vzz_axis": "along its bonds to Au and Cr", "isotope": "197Au", "quadrupole_coupling_size_MHz": 35.9, "highest_NQR_line_MHz": 18.2}, "Au5": {"Vzz_1e21_V_per_m2": -9.51, "asymmetry": 0.95, "Vzz_axis": "along a", "isotope": "197Au", "quadrupole_coupling_size_MHz": 126, "highest_NQR_line_MHz": 71.7}, "Au6": {"Vzz_1e21_V_per_m2": 1.67, "asymmetry": 0.47, "Vzz_axis": "along a", "isotope": "197Au", "quadrupole_coupling_size_MHz": 22.0, "highest_NQR_line_MHz": 11.4}, "Au7": {"Vzz_1e21_V_per_m2": 5.54, "asymmetry": 0.95, "Vzz_axis": "at 22° to its shortest bond (to Zn)", "isotope": "197Au", "quadrupole_coupling_size_MHz": 73.2, "highest_NQR_line_MHz": 41.7}, "Zn": {"Vzz_1e21_V_per_m2": 1.12, "asymmetry": 0.97, "isotope": "67Zn", "quadrupole_coupling_size_MHz": 3.29, "highest_NQR_line_MHz": 0.875}}}, "structure": {"cell": {"a": 9.499, "b": 5.866, "c": 9.908}, "sites": [["Cr", "2a", 0, 0, 0], ["Au", "2b", 0.5, 0, 0.1605], ["Au", "2b", 0.5, 0, 0.6606], ["Au", "4c", 0.2455, 0, 0.3309], ["Au", "4c", 0.2484, 0, 0.8315], ["Au", "4d", 0, 0.2498, 0.7521], ["Au", "4e", 0.5, 0.2487, 0.4121], ["Au", "8f", 0.24, 0.2487, 0.578], ["Zn", "2a", 0, 0, 0.5017]], "relaxed_in": "r²SCAN", "starting_structure": "a calculated one from the Alexandria database"}, "ground_state": {"method": "r²SCAN", "program": "dft", "energy_above_hull_meV_per_atom": 30, "magnetic_order": "ferromagnetic"}, "notes_on_the_results": {"notes": ["At Au1, a coarser mesh of k-points changes the gradient by 13%.", "At Au2, a coarser mesh of k-points changes the gradient by 12%.", "At Au3, a coarser mesh of k-points changes the gradient by 10%.", "At Au4, a coarser mesh of k-points changes the gradient by 17%.", "At Au6, a coarser mesh of k-points changes the gradient by 23%.", "At Au7, a coarser mesh of k-points changes the gradient by 9%.", "By Löwdin's projections in the DFT code, Au3's d orbitals hold 9.78 electrons, and dxy + dx²−y² − (dxz + dyz)/2 − dz² is 0.00, with z along the axis of Vzz; Au5's d orbitals hold 9.76 electrons, and dxy + dx²−y² − (dxz + dyz)/2 − dz² is 0.00, with z along the axis of Vzz; Au7's d orbitals hold 9.77 electrons, and dxy + dx²−y² − (dxz + dyz)/2 − dz² is 0.00, with z along the axis of Vzz. These counts move charge from anions to cations, so they compare only between sites with like neighbours, and to about 0.03 electron. A positive imbalance makes Vzz more positive, but uneven p orbitals, which aren't counted, often outweigh it.", "The gradient at Au1, Au2, Au3, Au4, Au5, Au6 and Au7 is less sure than the known error says. Those of linear gold(I) were 11 to 38% too small, and those of square-planar gold(III) up to 1.9 mm/s off, most of all where the measured one is near zero.", "At Cr and Zn, a coarser mesh of k-points may change the gradient by up to a quarter, or by 0.04 × 10²¹ V/m² where it is small.", "Where the asymmetry is near 1, Vzz's sign and axis say little."]}, "run_times": {"this_property": ["r²SCAN single point with electric field gradients, 3 runs (16 atoms, 847 k-points, spin-polarised): 2.2 to 4.2 min each on 16 vCPUs (Intel Xeon), summing to 10 min.", "r²SCAN search for the lowest filling of the orbitals with electric field gradients (16 atoms, 847 k-points, spin-polarised): 12 min on 16 vCPUs (Intel Xeon).", "r²SCAN single point with electric field gradients on a coarser k-mesh as a check (16 atoms, 336 k-points, spin-polarised): 3.1 min on 16 vCPUs (Intel Xeon).", "r²SCAN single point (16 atoms, 768 k-points, spin-polarised): 6.6 min on 16 vCPUs (Intel Xeon).", "Together these used 8.6 vCPU-hours."]}}